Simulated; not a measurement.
{"formula": "KAlWO5", "space_group": "C2/c", "property": "spin–orbit splittings at the band edges", "method": {"name": "r²SCAN with spin–orbit coupling", "program": "dft", "known_error": "In our tests on 11 semiconductors with no atom heavier than tellurium, r²SCAN's split-off energies were typically 5% under the measured ones (in Carrier and Wei, arXiv:cond-mat/0403409), while its gaps are usually too narrow, and its spin splittings have had only one test against measurement (Sakano et al., arXiv:1205.3005)."}, "notes": ["The bands, and so the gap, were made self-consistent with spin–orbit coupling, with no atom moved.", "The crystal has an inversion, which with time reversal keeps every level twofold, so no band's spins are split.", "Coordinates of k are in the reciprocal axes of the conventional cell.", "The remaining notes are on the crystal's structure and ground state.", "In a wide-gap oxide of Ti, V, Nb, Ta, Mo or W, the gap in r²SCAN is typically 0 to 15% below the measured edge of absorption, by our tests."], "values": {"r²SCAN_gap_without_the_coupling_eV": 3.03, "r²SCAN_gap_with_the_coupling_eV": 2.95, "valence_top_at": "Γ", "conduction_bottom_at": "zone-boundary point k = (0.5, 0.5, 0)", "valence_spin_splitting_meV": 0, "valence_spin_splitting_coefficient_α_eV_Å": 0, "conduction_spin_splitting_meV": 0, "conduction_spin_splitting_coefficient_α_eV_Å": 0}, "structure": {"cell": {"a": 6.994, "b": 9.096, "c": 7.395, "beta": 116.06}, "sites": [["K", "4e", 0, 0.3295, 0.25], ["Al", "4e", 0, 0.6876, 0.25], ["W", "4a", 0, 0, 0], ["O", "4e", 0, 0.0538, 0.25], ["O", "8f", 0.0833, 0.1941, 0.607], ["O", "8f", 0.2126, 0.4318, 0.8972]], "relaxed_in": "r²SCAN", "starting_structure": "a calculated one from the Alexandria database"}, "ground_state": {"method": "r²SCAN", "program": "dft", "energy_above_hull_meV_per_atom": 79, "magnetic_order": "none"}, "notes_on_the_results": {"notes": ["Without the coupling, neither edge is a threefold level that lies clear of the other bands, so no split-off energy is given."]}, "run_times": {"this_property": ["r²SCAN+SOC single point with band energies (16 atoms, 45 k-points, with a search for the band edges over many further k-points): 13 s on 16 vCPUs (AMD EPYC)."]}}